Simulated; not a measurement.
{"formula": "MnPdPt2", "space_group": "I4/mmm", "property": "optical response and colour of a metal", "method": {"name": "r²SCAN", "program": "dft", "known_error": "In our tests on 21 metals, its reflectance near 633 nm missed the measured one by 4 percentage points in the median, but by 19 to 28 in copper, TiN and AuAl₂, and in an earlier test by 38 in VN."}, "notes": ["The spectrum is that of independent particles, without local fields or spin–orbit coupling. The free electrons' damping isn't calculated, but taken as 0.1 eV. The transitions between bands are smeared by 0.1 eV, and their lifetimes, which would smooth peaks and dips, are left out.", "A reflectance is a flat surface's at normal incidence, and the colour is that of its mirror reflection in daylight. They and ε are means over polarisations. The film is free-standing and has that mean ε, and the sunlight is AM1.5G. The sphere is far smaller than the wavelength, and a value for a range is a mean over photon energy.", "These are the figures of the magnetic order that is given, and can change much with that order. The plasma energy and colour can be far off if the moments are false.", "The lowest plasmon is taken as the first energy at which ε₁ rises through zero with an ε₂ under 2, or under 5 if that zero is sharp.", "The remaining notes are on the crystal's structure and ground state.", "r²SCAN can give a metal moments that are too large, or that the real one lacks, and can choose the wrong order."], "caution": "The crystal's structure or ground state is in some doubt; see the notes after the results.", "values": {"unscreened_plasma_energy_of_free_electrons_eV": 4.34, "least_unscreened_plasma_energy_over_polarisations_eV": 3.35, "polarisation_of_plasmon_and_onset": "across c", "lowest_plasmon_eV": null, "interband_onset_eV": null, "reflectance_percent": {"450 nm": 65, "550 nm": 65, "633 nm": 67, "650 nm": 66}, "permittivity_at_633_nm": {"ε1": -8.9, "ε2": 33}, "interband_ε2": {"0.5 eV": 110, "0.75 eV": 76, "1 eV": 41, "1.25 eV": 35, "1.5 eV": 29, "2 eV": 31, "3 eV": 14, "5 eV": 4.8}, "plasmonic_quality_−ε1/ε2_at_633_nm": 0.27, "colour_CIELAB": {"L*": 85, "a*": 0, "b*": 1, "C*": 1}, "sunlight_absorbed_by_an_opaque_piece_percent": 32, "daylight_through_a_10_nm_film_percent": 15, "width_of_hyperbolic_range_eV": 0.0, "absorption_of_a_small_sphere_in_water_um2_per_um3": {"400 to 700 nm": 12, "700 to 1350 nm": 3.9}, "mean_interband_ε2_from_800_to_2500_nm": 53}, "structure": {"cell": {"a": 3.895, "c": 7.882}, "sites": [["Mn", "2a", 0, 0, 0], ["Pd", "2b", 0, 0, 0.5], ["Pt", "4d", 0, 0.5, 0.25]], "relaxed_in": "r²SCAN", "starting_structure": "a calculated one from the Alexandria database"}, "ground_state": {"method": "r²SCAN", "program": "dft", "energy_above_hull_meV_per_atom": 33, "magnetic_order": "antiferromagnetic"}, "notes_on_the_results": {"notes": ["The free electrons' plasma energy is 4.34 eV (4.8 across c and 3.4 along c). The plasmon is given for light polarised across c, where the crystal conducts best. That polarisation's ε₁ first rises through zero at 8.04 eV, but with an ε₂ of 2.7 that is too damped to count as a plasmon. With such a loss a zero counts only if its width is under a fifth of its energy, and this one's width is 3.90 eV. That polarisation has no plasmon up to 24 eV.", "For light polarised across c, the ε₂ of the transitions between bands is already over 1 at 0.3 eV, the lowest energy that is looked at, so no onset is given.", "At 633 nm, depending on the polarisation, it reflects 68% across c and 64% along c, a contrast of 4 points.", "The absorption of a small sphere of it in water has no strong, clear peak between 0.5 and 5 eV, but rises to 110 μm² per μm³ by 5 eV. The sphere's plasmon needs ε₁ near −3.5 and a small ε₂.", "From 1.49 eV to 1.90 eV, ε₁ is negative for one polarisation and positive for another, and that is the widest of several such stretches. But to count as hyperbolic it has to be larger in size than ε₂ in both, and no such range is 0.05 eV wide. Within that stretch it comes nearest at 1.76 eV, where ε is −5.5 + 36i across c and 5.3 + 35i along c.", "The remaining notes are on the crystal's structure and ground state.", "Another structure of this formula, one from Alexandria in space group P4/mmm, lies 33 meV per atom below the crystal."]}, "run_times": {"this_property": ["r²SCAN single point with independent-particle optics (8 atoms, 810 k-points, 405-point k-mesh for the optics, 148 bands, k·p interpolation between the k-points, spin-polarised): 3.5 min on 4 vCPUs (Intel Xeon)."]}}